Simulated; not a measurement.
{"formula": "Ba2NiTeO6", "space_group": "R-3m", "property": "band gap", "method": {"name": "HSE06, without phonons or spin–orbit coupling, but for the values that name the coupling", "program": "dft", "known_error": "In our tests on 44 magnetic insulators of 3d metals, HSE06 missed the measured gap, mostly an edge of absorption, by 0.7 eV on average, and was usually too wide."}, "notes": ["Whether the gap is direct is judged in the zone of the magnetic cell, which is twice as large as the crystal's primitive cell and folds its bands.", "Excitations within a partly filled d shell can absorb light far below this gap.", "That is with the moments along c, and is only an estimate, since a magnet's band edges may be other states in the two methods.", "The remaining notes are on the crystal's structure and ground state.", "r²SCAN+U can choose the wrong magnetic order, or give one to a crystal that really has none."], "structure": {"cell": {"a": 5.815, "c": 28.67}, "sites": [["Ba", "6c", 0, 0, 0.1261], ["Ba", "6c", 0, 0, 0.2841], ["Ni", "6c", 0, 0, 0.4062], ["Te", "3a", 0, 0, 0], ["Te", "3b", 0, 0, 0.5], ["O", "18h", 0.1523, 0.8477, 0.4591], ["O", "18h", 0.1557, 0.8443, 0.0391]], "relaxed_in": "r²SCAN+U (U = 2.4 eV on Ni)", "starting_structure": "a measured one from the Crystallography Open Database"}, "values": {"band_gap_eV": 4.3, "gap_type": "indirect, but nearly direct", "least_direct_gap_eV": 4.31, "band_gap_with_spin_orbit_eV": 4.3, "sizes_of_the_largest_moments_within_atomic_spheres_μB": {"Ni": 1.7}}, "ground_state": {"method": "r²SCAN+U", "program": "dft", "energy_above_hull_meV_per_atom": 0, "band_gap_eV": 3.32, "band_gap_with_spin_orbit_eV": 3.32, "magnetic_order": "antiferromagnetic"}, "notes_on_the_results": {"notes": ["Spin–orbit coupling doesn't change the gap in r²SCAN+U on this structure, and so is taken not to change HSE06's."]}, "run_times": {"this_property": ["HSE06 single point with band energies (40 atoms, 12 k-points, bands at 2 k-points, spin-polarised): 5.0 min on 32 vCPUs (AMD EPYC)."]}}